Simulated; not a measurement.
{"property": "capture of carriers at a defect's level", "host": "wurtzite ZnO", "formula": "ZnO", "space_group": "P6_3mc", "defect": "Cu on a site of Zn next to an interstitial Zn", "symbol": "Cu_Zn–Zn_i", "level": "(+2/+1)", "series": ["Capture at the levels of Cu_Zn–Zn_i in wurtzite ZnO", "Capture at the (+2/+1) level of Cu_Zn in wurtzite ZnO, alone and with a neighbouring defect", "Capture at the (+2/+1) level of Zn_i in wurtzite ZnO, alone and with a neighbouring defect"], "method": "Every value is calculated by DFT, and not measured, in our plane-wave PAW DFT code. Each is under its method's name: the screened hybrid HSE06; DD-r²SCAN, which is r²SCAN with a share of 1/ε∞ = 0.229 of unscreened exact exchange; the middle-range hybrid HISS; or plain r²SCAN, whose gap is too narrow. The cell has 140 sites, on r²SCAN's lattice, with one mean-value k-point and smooth cutoffs centred on 510 eV (HSE06 and HISS) and 540 eV (DD-r²SCAN and r²SCAN). Each charge's start came from a search of many sites, shapes and spins in r²SCAN and HSE06, on an earlier build. HSE06 relaxed those starts. To find two states that a downhill path joins, one charge's structure is then given the other charge and relaxed. Each method relaxed both states at those spins, and followed each along the line through the minima, with closed shells kept unpolarised. Lower electronic states were searched for at both minima's structures, and not at the other points. The points take a looser SCF tolerance than the default, which moved a test's energy by under 0.2 meV. Where the carrier leaves its orbital on the defect, the difference of the two curves is extended as a straight line. Levels have Kumagai and Oba's correction (Phys. Rev. B 89, 195205), and count from that method's own band edges. The ions beyond the cell are added, as a second vibration that a point charge displaces, to the relaxation energies, Huang–Rhys factors, light, barriers and cross-sections. Cross-sections follow Alkauskas, Yan and Van de Walle (Phys. Rev. B 90, 075202), on each method's anharmonic curves. All take HSE06's electron–phonon coupling with the bands within 26 meV of the edge, uncorrected for the cell's charge, and a point charge's Sommerfeld factor at HSE06's harmonic mean mass. That analysis is by our own code. There is no spin–orbit coupling, dispersion term, vibrational entropy or narrowing of the gap by vibrations.", "lab_check": {"result": "This kind missed most of the marks that were set before it was compared with measurements. Only its levels passed. The figures are HSE06's, mostly for Si, Ge and GaN, and no gate oxide or silicon nitride was checked.", "levels": "Passed in HSE06 and DD-r²SCAN, and missed in the other two. 55 of 57 were found, and missed by 0.13 eV on average (10% of the gap), and by up to 0.67. DD-r²SCAN's missed by 0.13, HISS's by 0.18 and r²SCAN's by 0.28. Differences within a host missed by 0.14 eV, which is 90% of their mean size, though those over 0.2 eV had the right sign in 93% of pairs. The only three in oxides (Ga₂O₃ and ZnO) were all about 0.4 eV too shallow (34 to 71% of their depth). HSE06's gaps of GaN and AlN are 8% too narrow, and the other hybrids' 5 to 16% too wide. Oxides' gaps may be further off.", "relaxation_energies": "Missed. 20 were too large by 0.17 eV on average (53% of the measured mean), as an offset and not a factor, and the other hybrids' were larger still. In GaN about 0.07 eV of that comes from how the measured ones are defined. Changes within a host were good to 28%, and those over 0.1 eV had the right sign in 96% of pairs. Ten phonon energies were 37% too low, largely as they leave out the ions beyond the cell.", "light": "Missed. All 16 energies were too low, by 0.45 eV on average (17%; DD-r²SCAN's missed by 12% and HISS's by 11%) and by up to 1.3 in ZnO, though changes over 0.2 eV within a host all had the right sign. Ten widths in GaN were within 11% on average, but their order was unreliable.", "cross_sections": "Missed badly. 30 of 44 got a value. The 16 that release under three times their relaxation energy were off by a median factor of 10, and by up to 10⁵. The other 14 were off by a median factor of about 6,000, and by up to 10¹⁰ or more, nearly all too low, as were all 7 at attractive centres.", "barriers": "Missed. The cross-sections' own had a value for only 11, which missed by 0.02 eV on average, or as much as their size. Of the 16 classical barriers on the curves, 8 were under 0.1 eV, and the rest were 0.12 to 2.3 eV. So a high barrier or a small cross-section here doesn't show that the real capture is slow."}, "known_error": "A random sample, of 69 levels of 25 defects, was repeated in HSE06 in a cell about twice as large, at one k-point. In gaps over 2 eV the levels moved by 0.3% of the gap on average, the relaxation energies by 1.5% of their mean and the barriers by 5% of theirs. In narrower gaps those were 1.3%, 7% and 27%, the last mostly in a few cases. Cross-sections typically moved under twofold, but at worst by over 10⁵ (in Ge). By the later, fuller set of those repeats, about one in nine distances between the minima, and one in seven Huang–Rhys factors, moved by 10% or more. Searching 26 crossings in all coordinates changed their barriers by about 20% of their mean, and lowered 5 by over 0.1 eV. In a small cell, VASP's HSE06 repeated 172 sums of the two relaxation energies to 0.3% of their mean in the wider gaps, and to 0.5% in the narrower. In one more it ended in another electronic state, and was 55% higher. A barrier that rests on an extended curve is rough. Searching 61 defects again, with three times the random moves, found a lower state at 7 of their 183 stable charges (4%).", "definitions": "Q is the mass-weighted distance along the straight line from the higher charge's minimum (x = 0) to the lower's (x = 1). A charge's relaxation energy is its energy at the other's structure above its own minimum. Its phonon energy is from the cell's curvature along Q about that minimum, and its Huang–Rhys factor counts the phonons in its relaxation. A barrier on the curves is the least classical energy at which the two states meet, with the carrier at its band's edge. Tunnelling or a crossing off the line can make a real activation energy far lower, and a repulsive centre's field adds to it. Marcus's is (released − λ)²/4λ, for the mean relaxation energy λ, where the two are within twofold. A capture is inverted if it releases more than the final charge's relaxation energy. Light's energies are vertical ones, between the level and that band's edge. They're given where they lie in the gap and both charges keep the carrier on the defect, and don't show that it glows. A width is at half height, for a Gaussian. It takes one vibration along the line for all those in the cell, and so is narrower than they would give wherever soft and stiff ones both take part. A cross-section is for direct capture by many phonons alone, into one final structure, and is the coefficient over √(3kT/m), with the density-of-states mass. It leaves out capture through excited or hydrogen-like states, other vibrations, Auger capture and light, so a real one can be far larger. The carrier is taken to be in its band, though many oxides trap holes by themselves. A host's atom between the sites, with an empty site beside it, has sometimes just swung aside by about 1 Å, with its bonds whole. A small v is a vacancy.", "notes_with_values_in_HSE06_unless_they_name_another_method": ["Some of these results are doubtful; see the notes after them."], "band_gap_eV": {"HSE06": 2.54, "DD-r²SCAN": 3.35, "HISS": 3.46, "r²SCAN": 1.26}, "level_above_valence_band_eV": {"HSE06": 0.6, "DD-r²SCAN": 1.12, "HISS": 0.95, "r²SCAN": -0.36}, "distance_between_the_minima_u½Å": {"HSE06": 17.0, "DD-r²SCAN": 16.86, "HISS": 16.92, "r²SCAN": 16.96}, "longest_move_of_an_atom_Å": {"HSE06": 1.63, "DD-r²SCAN": 1.65, "HISS": 1.63, "r²SCAN": 1.63}, "part_of_each_relaxation_energy_from_ions_beyond_the_cell_eV": 0.21, "states": [{"charge": 2, "net_spin_μB": 1, "structure_in_HSE06": "One Cu lies between the sites, with 6 O at 2.00 to 2.43 Å and 6 Zn at 2.38 to 2.74 Å. Only an atom's twelve nearest neighbours are counted, and others may be as near as the last.", "relaxation_is_a_rough_one_from_an_extended_curve_in": "r²SCAN", "relaxation_energy_eV": {"HSE06": 1.12, "DD-r²SCAN": 1.2, "HISS": 1.23, "r²SCAN": 1.12}, "phonon_energy_meV": {"HSE06": 22, "DD-r²SCAN": 23, "HISS": 22, "r²SCAN": 20}, "Huang_Rhys_factor": {"HSE06": 45.0, "DD-r²SCAN": 46.0, "HISS": 48.0, "r²SCAN": 48.0}}, {"charge": 1, "net_spin_μB": 0, "structure_in_HSE06": "One Zn lies between the sites, with 4 O at 1.89 to 2.21 Å, 1 Cu at 2.27 Å and 2 Zn at 2.63 Å. One Cu lies between the sites, with 2 O at 1.79 to 1.83 Å and 4 Zn at 2.27 to 2.69 Å. A 4-fold site of Zn is empty, 1.11 Å from the Zn and 1.24 Å from the Cu. Those two atoms are 2.27 Å apart.", "relaxation_energy_eV": {"HSE06": 1.45, "DD-r²SCAN": 1.5, "HISS": 1.65, "r²SCAN": 1.3}, "phonon_energy_meV": {"HSE06": 17, "DD-r²SCAN": 17, "HISS": 17, "r²SCAN": 17}, "Huang_Rhys_factor": {"HSE06": 76.0, "DD-r²SCAN": 78.0, "HISS": 85.0, "r²SCAN": 69.0}}], "electron_capture": {"reaction": "Cu_Zn–Zn_i(+2) + e⁻ → Cu_Zn–Zn_i(+1)", "centre": "attractive", "energy_released_eV": {"HSE06": 1.94, "DD-r²SCAN": 2.23, "HISS": 2.51, "r²SCAN": 1.62}, "Marcus's_barrier_eV": {"HSE06": 0.08, "DD-r²SCAN": 0.14, "HISS": 0.2, "r²SCAN": 0.03}, "emitted_light_eV": {"HSE06": 0.49, "DD-r²SCAN": 0.73, "HISS": 0.86, "r²SCAN": 0.32}, "its_width_at_0_K_eV": {"HSE06": 0.3, "DD-r²SCAN": 0.3, "HISS": 0.31}, "doubts_on_the_cross_section": "With the coupling at Cu_Zn–Zn_i(+2) instead, HSE06 gives 3.8e-18 cm². An attractive centre often captures much faster through its hydrogen-like states.", "direct_multiphonon_cross_section_at_300_K_cm²": {"HSE06": 8.7e-16, "DD-r²SCAN": 1.3e-17, "HISS": 9.7e-19, "r²SCAN": 7.8e-15}, "its_range_among_the_hybrids_in_decades": 3.0, "in_HSE06": {"coupling_eV_per_u½Å": 0.003, "coupling_taken_at": "Cu_Zn–Zn_i(+1)", "Sommerfeld_factor_at_300_K": 18.0, "coefficient_at_300_K_cm³_per_s": 2.1e-08, "cross_section_cm²": {"150 K": 1.1e-15, "450 K": 9.9e-16}, "its_activation_energy_near_300_K_eV": 0.0}}, "hole_capture": {"reaction": "Cu_Zn–Zn_i(+1) + h⁺ → Cu_Zn–Zn_i(+2)", "centre": "repulsive", "energy_released_eV": {"HSE06": 0.6, "DD-r²SCAN": 1.12, "HISS": 0.95, "r²SCAN": -0.36}, "barrier_on_the_curves_eV": {"DD-r²SCAN": 0.01, "HISS": 0.09}, "Marcus's_barrier_eV": {"HSE06": 0.09, "DD-r²SCAN": 0.01, "HISS": 0.04, "r²SCAN": 0.51}, "absorbed_light_that_frees_the_carrier_eV": {"HSE06": 2.05, "DD-r²SCAN": 2.62, "HISS": 2.6, "r²SCAN": 0.94}, "direct_multiphonon_cross_section_at_300_K_cm²": {"HSE06": 1e-21, "DD-r²SCAN": 9.5e-16, "HISS": 2.6e-17, "r²SCAN": "under 1e-24"}, "its_range_among_the_hybrids_in_decades": 6.0, "in_HSE06": {"coupling_eV_per_u½Å": 0.012, "coupling_taken_at": "Cu_Zn–Zn_i(+2)", "Sommerfeld_factor_at_300_K": 0.0015, "coefficient_at_300_K_cm³_per_s": 8.9e-15, "cross_section_cm²": {"150 K": "under 1e-24", "450 K": 1.2e-19}, "its_activation_energy_near_300_K_eV": 0.36}}, "agreement_between_methods": {"the_level_lies": {"in the gap's lower half": "HSE06, DD-r²SCAN and HISS", "outside the gap": "r²SCAN"}, "the_lower_barrier_on_the_curves_is": {"the electron's": "HSE06 and r²SCAN", "the hole's": "DD-r²SCAN and HISS"}, "the_electron's_capture_is": {"inverted": "HSE06, DD-r²SCAN, HISS and r²SCAN"}, "the_hole's_capture_is": {"not inverted": "HSE06, DD-r²SCAN, HISS and r²SCAN"}, "range_of_λ_among_the_hybrids_as_percent_of_its_mean": 11}, "atoms_in_HSE06": {"orbital_that_takes_the_carrier": "By Löwdin's projections at x = 0.5 and one k-point, which can make like atoms differ, it has 55% on Cu1 (mostly d), 15% on O1 (mostly p), 6% on O2 (mostly p) and 5% on O6 (mostly p), and 1% on the half of the atoms that is furthest from the defect.", "bonds_and_near_distances_that_change_most_Å_from_+2_to_+1": ["O3–Cu1 2.151 → 3.688", "Zn3–O1 2.125 → 3.522", "O5–Cu1 2.174 → 3.526", "Zn5–Cu1 3.906 → 2.686", "Zn4–Cu1 2.684 → 3.782", "Zn1–Cu1 2.380 → 3.472"], "columns": "atom | place at x = 0, in Å from the defect's middle | move to x = 1, in Å | moments at x = 0 and 1, in μB | Bader charges likewise", "nearest_atoms": ["Cu1 | 0.00 0.00 0.00 | -0.83 1.40 0.02 | 0.70 0.00 | 1.13 0.58", "O1 | -1.48 0.88 1.01 | -0.07 0.09 0.59 | 0.07 0.00 | -1.28 -1.25", "O2 | 1.48 0.89 1.01 | 0.15 0.09 0.15 | 0.07 0.00 | -1.28 -1.30", "O3 | 1.48 -0.84 -1.32 | 0.15 -0.09 -0.14 | 0.06 0.00 | -1.28 -1.30", "O4 | -1.48 -0.84 -1.33 | -0.16 -0.24 -0.32 | 0.06 0.00 | -1.28 -1.29", "O5 | 0.00 -1.87 1.10 | 0.00 0.03 0.02 | 0.00 0.00 | -1.30 -1.30", "Zn1 | 0.00 -2.19 -0.94 | 0.00 0.33 0.08 | 0.00 0.00 | 1.28 1.32", "Zn2 | 1.79 1.17 -1.07 | -0.12 -0.25 0.24 | 0.00 0.00 | 1.28 1.30", "Zn3 | -1.79 1.17 -1.07 | -0.10 -0.39 -0.82 | 0.00 0.00 | 1.28 1.22", "O6 | 0.00 1.92 -1.49 | 0.00 -0.04 -0.05 | -0.01 0.00 | -1.29 -1.26", "Zn4 | 1.67 -1.00 1.85 | -0.07 0.09 -0.08 | 0.00 0.00 | 1.30 1.31", "Zn5 | 0.00 3.81 -0.84 | 0.02 -0.01 0.03 | 0.00 0.00 | 1.31 1.30", "O7 | 0.00 3.79 1.13 | 0.04 -0.05 0.05 | 0.00 0.00 | -1.30 -1.30"]}, "curves_in_HSE06": {"columns": "x | Q in u½Å | the cell's energy in eV above its own minimum, of Cu_Zn–Zn_i(+2) | of Cu_Zn–Zn_i(+1). Brackets mark a point that the curve leaves out, as one charge's electrons are changing their state there or before it, and a dash one that wasn't obtained.", "points": ["-0.33 | -5.55 | 2.634 | 4.171", "-0.25 | -4.28 | 1.431 | 2.988", "-0.17 | -2.97 | 0.629 | 2.155", "-0.11 | -1.80 | 0.209 | 1.659", "0.00 | 0.00 | 0.000 | 1.243", "0.10 | 1.70 | 0.138 | 1.095", "0.20 | 3.40 | 0.457 | 1.080", "0.30 | 5.10 | 0.832 | 1.123", "0.40 | 6.80 | 1.171 | 1.157", "0.50 | 8.50 | 1.403 | 1.111", "0.60 | 10.20 | 1.455 | 0.943", "0.70 | 11.90 | 1.337 | 0.667", "0.80 | 13.60 | 1.144 | 0.352", "0.90 | 15.30 | 0.973 | 0.100", "1.00 | 17.00 | 0.907 | 0.000", "1.12 | 19.07 | 1.060 | 0.169", "1.23 | 20.87 | 1.455 | 0.606", "1.34 | 22.84 | 2.211 | 1.398", "1.47 | 24.95 | (3.430) | 2.607"]}, "host_crystal": {"primitive_cell_Å": ["3.2354 0.0000 0.0000", "-1.6177 2.8020 0.0000", "0.0000 0.0000 5.2115"], "supercell_matrix": [[2, 4, -1], [1, -3, -1], [-4, -3, -1]], "nearest_image_Å": 12.4, "means_over_directions_in_r²SCAN": {"optical_permittivity": 4.36, "static_permittivity": 9.08, "mean_longitudinal_optical_phonon_meV": 70}, "masses_of_one_band_and_valley_in_HSE06": {"electron": {"density_of_states": 0.25, "harmonic_mean": 0.25}, "hole": {"density_of_states": 1.7, "harmonic_mean": 0.7}}}, "notes_on_the_results": {"notes_with_values_in_HSE06_unless_they_name_another_method": ["This Cu_Zn–Zn_i(+2) lies 0.04 eV above the lowest that was found at that charge. The level between the two charges' lowest states is at 0.64 eV from the valence band's edge.", "In Cu_Zn–Zn_i(+2), Cu has left its site.", "In Cu_Zn–Zn_i(+1), Cu has left its site.", "In HSE06, DD-r²SCAN, HISS and r²SCAN a curve has a hump between the minima, so the straight line is a poor path, and its barriers, phonon energies and cross-sections may be far off.", "In r²SCAN the level lies outside the gap, so one of the two charges would give up its carrier to a band."]}, "run_times": ["HSE06 relaxation and search for lower electronic states in our DFT code, 3 runs (141 atoms): 18 to 49 s each on one H100.", "HSE06 in our DFT code: both charges' relaxations, the points of both curves, and the searches for lower electronic states (141 atoms): 244 s on one H100.", "HSE06 relaxation of the perfect supercell, and band edges in the primitive cell, in our DFT code (140 atoms): 13 s on one H200.", "HSE06 electron–phonon couplings with the band edges in our DFT code (141 atoms): 109 s on one H100.", "DD-r²SCAN in our DFT code: both charges' relaxations, the points of both curves, and the searches for lower electronic states (141 atoms): 339 s on one H100.", "DD-r²SCAN relaxation of the perfect supercell, and band edges in the primitive cell, in our DFT code (140 atoms): 17 s on one H200.", "HISS in our DFT code: both charges' relaxations, the points of both curves, and the searches for lower electronic states (141 atoms): 318 s on one H100.", "HISS relaxation of the perfect supercell, and band edges in the primitive cell, in our DFT code (140 atoms): 26 s on one H200.", "r²SCAN in our DFT code: both charges' relaxations, the points of both curves, and the searches for lower electronic states (141 atoms): 1,132 s on 32 vCPUs (AMD EPYC 9755).", "r²SCAN relaxation of the perfect supercell, and band edges in the primitive cell, in our DFT code (140 atoms): 12 s on 32 vCPUs (AMD EPYC)."]}